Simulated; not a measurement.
{"formula": "V4O3F9", "space_group": "P1", "property": "band gap", "method": {"name": "HSE06, without phonons or spin–orbit coupling", "program": "dft", "known_error": "In our tests on seven magnetic oxides of Ti or V, HSE06's gap was 0.9 to 2.2 eV wider than the measured one."}, "notes": ["The least direct gap is taken within one spin.", "HSE06 can hold up moments and open a false gap in a compound that is really a metal, as many with one d electron or a mixed valence are.", "Coordinates of k are in the reciprocal axes of the conventional cell.", "The remaining notes are on the crystal's structure and ground state.", "r²SCAN+U can choose the wrong magnetic order, or give one to a crystal that really has none."], "caution": "The crystal's structure or ground state is in some doubt; see the notes after the results.", "values": {"band_gap_eV": 2.29, "gap_type": "indirect, but nearly direct", "valence_top_at": "zone-boundary point k = (0.5, 0.5, 0.5)", "conduction_bottom_at": "zone-boundary point k = (0, 0, 0.5)", "least_direct_gap_eV": 2.31, "least_direct_gap_at": "zone-boundary point k = (0, 0.5, −0.5)", "sizes_of_the_largest_moments_within_atomic_spheres_μB": {"V": 1.44, "O": 0.17}}, "structure": {"cell": {"a": 5.124, "b": 5.29, "c": 17.064, "alpha": 89.1, "beta": 81.83, "gamma": 61.17}, "sites": [["V", "1a", 0, 0, 0], ["V", "1a", 0.0147, 0.5127, 0.5066], ["V", "1a", 0.2263, 0.4231, 0.1251], ["V", "1a", 0.2473, 0.8662, 0.6316], ["V", "1a", 0.4726, 0.796, 0.2567], ["V", "1a", 0.506, 0.2391, 0.7625], ["V", "1a", 0.7571, 0.6554, 0.8822], ["V", "1a", 0.7851, 0.1598, 0.3807], ["O", "1a", 0.0506, 0.6969, 0.0711], ["O", "1a", 0.114, 0.977, 0.2952], ["O", "1a", 0.1143, 0.6843, 0.5909], ["O", "1a", 0.5434, 0.9726, 0.8187], ["O", "1a", 0.9114, 0.3444, 0.4236], ["O", "1a", 0.9371, 0.8458, 0.9256], ["F", "1a", 0.04, 0.2099, 0.5726], ["F", "1a", 0.0758, 0.4882, 0.7933], ["F", "1a", 0.0825, 0.1756, 0.0905], ["F", "1a", 0.4292, 0.1029, 0.6703], ["F", "1a", 0.4305, 0.2865, 0.4641], ["F", "1a", 0.4376, 0.8015, 0.971], ["F", "1a", 0.4382, 0.5969, 0.1685], ["F", "1a", 0.4778, 0.0837, 0.1876], ["F", "1a", 0.4803, 0.5773, 0.6996], ["F", "1a", 0.543, 0.4531, 0.3153], ["F", "1a", 0.584, 0.23, 0.0436], ["F", "1a", 0.5796, 0.4412, 0.8452], ["F", "1a", 0.597, 0.7368, 0.5487], ["F", "1a", 0.6122, 0.9299, 0.3369], ["F", "1a", 0.9237, 0.5541, 0.2169], ["F", "1a", 0.9345, 0.0623, 0.7208], ["F", "1a", 0.986, 0.8178, 0.441], ["F", "1a", 0.9938, 0.321, 0.9444]], "relaxed_in": "r²SCAN+U (U = 1 eV on V)", "starting_structure": "a calculated one from the Materials Project"}, "ground_state": {"method": "r²SCAN+U", "program": "dft", "energy_above_hull_meV_per_atom": 1, "band_gap_eV": 0.94, "magnetic_order": "ferromagnetic", "kind_of_order_is_decided_in_this_method": false}, "notes_on_the_results": {"notes": ["Both edges belong to the majority spin.", "The remaining notes are on the crystal's structure and ground state.", "The magnetic order is undecided, since the lowest states are too close to rank with confidence."]}, "run_times": {"this_property": ["HSE06 single point with band energies (32 atoms, 24 k-points, bands at 4 k-points, spin-polarised): 3.0 min on 16 vCPUs (AMD EPYC)."]}}